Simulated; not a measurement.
{"material": "amorphous P₂Zn₂O₇ on 4H-SiC", "family": "amorphous insulators on GaN and silicon carbide", "design": {"channel": "4H-SiC", "host": "P", "guest": "Zn", "share": 0.5, "nitrogen": 0}, "what": "one periodic stack of amorphous P₂Zn₂O₇ and 4H-SiC(0001), with two interfaces", "formula": "Zn20C120H24O82P20Si120", "method": "Quenched from the melt with the learned potential PET-MAD, and partly relaxed in r²SCAN with the channel's inner planes held. The barriers use this stack's line-up, HSE06 edges for the channel, and dielectric-dependent PBE0 edges for the vibrating glass. The channel is two mirrored halves, whose backs are capped with hydrogen and face each other across a gap.", "check_against_measurements": {"summary": "Barriers for holes were compared with 18 photoemission values from three groups, mostly of simple oxides on GaN. A change of insulator within one group's values was 0.63 eV off, against 1.03 eV for predicting no change, but among the metal oxides alone it was hardly better than predicting no change. Barriers for electrons failed the same check (1.6 eV off, no better than no change), and oxynitrides, the interface's own dipole and the other properties are unchecked.", "properties": {"barrier for holes": {"bar": "missed, with an error in a change of 0.63 eV, where 0.5 was allowed and predicting no change gives 1.03", "least_change_taken_as_resolved": "0.65 eV"}}, "failed": {"barrier for electrons": "an error in a change of 1.63 eV, against a bar of 0.50 and 1.60 for predicting no change"}}, "known_limit": "Against 12 measured cases on GaN and SiC, ten of this method's conduction edges were within about 0.8 eV, as often high as low. MgO's was about 3 eV too low, and that of an oxide of Al and Ti 1.5 eV too high. So a change in the barrier for electrons between insulators was no better than predicting none.", "caveats": ["By our own rule, a cell is partly crystallised if its cations' strongest Bragg peak is over half a perfect crystal's. Glassy ones have 0.15 to 0.4 of it, and some lie between.", "The hybrid's gaps of these glasses can miss those of real films by about 2 eV either way. Silica's is 9.9 eV against a measured 8.9 (Afanas'ev and Stesmans, 2000), and MgO's barriers on GaN are 2.3 eV for holes and 0.1 for electrons, against a measured 1.2 and 2.8 (Supardan and colleagues, 2019)."], "quench_ps": 13.8, "partly_crystallised": false, "strongest_bragg_peak_of_the_cations": 0.274, "barriers_ev": {"electrons": 1.616, "holes": 2.809}, "r2scan_gap_at_one_k_point_ev": 2.992, "largest_force_left_ev_angstrom": 0.055, "structure_from_learned_potential": {"lattice_angstrom": [[9.228, 5.328, 0.0], [-9.228, 5.328, 0.0], [0.0, 0.0, 50.191]], "sites_fractional": [["Si", 0.0031, 0.5085, 0.5464], ["Si", 0.1705, 0.8427, 0.5461], ["Si", 0.9961, 0.0018, 0.5442], ["Si", 0.1684, 0.3351, 0.5476], ["Si", 0.3326, 0.6683, 0.5472], ["Si", 0.3305, 0.1664, 0.5458], ["Si", 0.5039, 0.4996, 0.5462], ["Si", 0.6665, 0.8366, 0.544], ["Si", 0.5026, 0.0047, 0.5468], ["Si", 0.6632, 0.336, 0.5449], ["Si", 0.8351, 0.6747, 0.5431], ["Si", 0.836, 0.177, 0.5468], ["C", 0.1692, 0.6734, 0.5338], ["C", 0.3363, 0.0033, 0.5331], ["C", 0.1633, 0.1679, 0.5336], ["C", 0.3363, 0.502, 0.5349], ["C", 0.4993, 0.8348, 0.534], ["C", 0.4983, 0.3345, 0.5327], ["C", 0.6657, 0.6686, 0.5325], ["C", 0.8317, 0.0064, 0.5331], ["C", 0.6686, 0.1721, 0.5338], ["C", 0.8331, 0.5045, 0.5339], ["C", 0.0027, 0.8385, 0.5323], ["C", 0.0037, 0.3402, 0.5342], ["Si", 0.1675, 0.6681, 0.4962], ["Si", 0.3339, 0.0002, 0.4959], ["Si", 0.1659, 0.167, 0.4959], ["Si", 0.3338, 0.5002, 0.4965], ["Si", 0.4992, 0.8332, 0.4961], ["Si", 0.4993, 0.3333, 0.4955], ["Si", 0.6656, 0.6663, 0.4952], ["Si", 0.833, 0.0019, 0.4955], ["Si", 0.6669, 0.1675, 0.496], ["Si", 0.8334, 0.5005, 0.4958], ["Si", 0.0013, 0.8344, 0.4951], ["Si", 0.0009, 0.3345, 0.4964], ["C", 0.1667, 0.5, 0.4834], ["C", 0.3333, 0.8333, 0.4834], ["C", 0.1667, 1.0, 0.4834], ["C", 0.3333, 0.3333, 0.4834], ["C", 0.5, 0.6667, 0.4834], ["C", 0.5, 0.1667, 0.4834], ["C", 0.6667, 0.5, 0.4834], ["C", 0.8333, 0.8333, 0.4834], ["C", 0.6667, 1.0, 0.4834], ["C", 0.8333, 0.3333, 0.4834], ["C", 0.0, 0.6667, 0.4834], ["C", 0.0, 0.1667, 0.4834], ["Si", 0.1667, 0.5, 0.4457], ["Si", 0.3333, 0.8333, 0.4457], ["Si", 0.1667, 1.0, 0.4457], ["Si", 0.3333, 0.3333, 0.4457], ["Si", 0.5, 0.6667, 0.4457], ["Si", 0.5, 0.1667, 0.4457], ["Si", 0.6667, 0.5, 0.4457], ["Si", 0.8333, 0.8333, 0.4457], ["Si", 0.6667, 1.0, 0.4457], ["Si", 0.8333, 0.3333, 0.4457], ["Si", 0.0, 0.6667, 0.4457], ["Si", 0.0, 0.1667, 0.4457], ["C", 0.1667, 0.6667, 0.4331], ["C", 0.3333, 0.0, 0.4331], ["C", 0.1667, 0.1667, 0.4331], ["C", 0.3333, 0.5, 0.4331], ["C", 0.5, 0.8333, 0.4331], ["C", 0.5, 0.3333, 0.4331], ["C", 0.6667, 0.6667, 0.4331], ["C", 0.8333, 0.0, 0.4331], ["C", 0.6667, 0.1667, 0.4331], ["C", 0.8333, 0.5, 0.4331], ["C", 0.0, 0.8333, 0.4331], ["C", 0.0, 0.3333, 0.4331], ["Si", 0.1667, 0.6667, 0.3955], ["Si", 0.3333, 0.0, 0.3955], ["Si", 0.1667, 0.1667, 0.3955], ["Si", 0.3333, 0.5, 0.3955], ["Si", 0.5, 0.8333, 0.3955], ["Si", 0.5, 0.3333, 0.3955], ["Si", 0.6667, 0.6667, 0.3955], ["Si", 0.8333, 0.0, 0.3955], ["Si", 0.6667, 0.1667, 0.3955], ["Si", 0.8333, 0.5, 0.3955], ["Si", 0.0, 0.8333, 0.3955], ["Si", 0.0, 0.3333, 0.3955], ["C", 1.0, 0.5, 0.3831], ["C", 0.1667, 0.8333, 0.3831], ["C", 0.0, 0.0, 0.3831], ["C", 0.1667, 0.3333, 0.3831], ["C", 0.3333, 0.6667, 0.3831], ["C", 0.3333, 0.1667, 0.3831], ["C", 0.5, 0.5, 0.3831], ["C", 0.6667, 0.8333, 0.3831], ["C", 0.5, 1.0, 0.3831], ["C", 0.6667, 0.3333, 0.3831], ["C", 0.8333, 0.6667, 0.3831], ["C", 0.8333, 0.1667, 0.3831], ["Si", 1.0, 0.5, 0.3453], ["Si", 0.1667, 0.8333, 0.3453], ["Si", 0.0, 0.0, 0.3453], ["Si", 0.1667, 0.3333, 0.3453], ["Si", 0.3333, 0.6667, 0.3453], ["Si", 0.3333, 0.1667, 0.3453], ["Si", 0.5, 0.5, 0.3453], ["Si", 0.6667, 0.8333, 0.3453], ["Si", 0.5, 1.0, 0.3453], ["Si", 0.6667, 0.3333, 0.3453], ["Si", 0.8333, 0.6667, 0.3453], ["Si", 0.8333, 0.1667, 0.3453], ["C", 0.1667, 0.6667, 0.3328], ["C", 0.3333, 0.0, 0.3328], ["C", 0.1667, 0.1667, 0.3328], ["C", 0.3333, 0.5, 0.3328], ["C", 0.5, 0.8333, 0.3328], ["C", 0.5, 0.3333, 0.3328], ["C", 0.6667, 0.6667, 0.3328], ["C", 0.8333, 0.0, 0.3328], ["C", 0.6667, 0.1667, 0.3328], ["C", 0.8333, 0.5, 0.3328], ["C", 0.0, 0.8333, 0.3328], ["C", 0.0, 0.3333, 0.3328], ["H", 0.1667, 0.6667, 0.3115], ["H", 0.3333, 0.0, 0.3115], ["H", 0.1667, 0.1667, 0.3115], ["H", 0.3333, 0.5, 0.3115], ["H", 0.5, 0.8333, 0.3115], ["H", 0.5, 0.3333, 0.3115], ["H", 0.6667, 0.6667, 0.3115], ["H", 0.8333, 0.0, 0.3115], ["H", 0.6667, 0.1667, 0.3115], ["H", 0.8333, 0.5, 0.3115], ["H", 0.0, 0.8333, 0.3115], ["H", 0.0, 0.3333, 0.3115], ["Si", 0.997, 0.4983, 0.0009], ["Si", 0.1772, 0.8386, 0.9987], ["Si", 0.9973, 0.0024, 0.9979], ["Si", 0.1692, 0.3353, 0.0019], ["Si", 0.3334, 0.664, 0.0021], ["Si", 0.3337, 0.1709, 0.9994], ["Si", 0.5018, 0.5018, 0.0025], ["Si", 0.6653, 0.8296, 0.9977], ["Si", 0.4996, 0.0058, 0.0009], ["Si", 0.6723, 0.3365, 0.0009], ["Si", 0.8353, 0.6647, 0.9996], ["Si", 0.8332, 0.1703, 0.0007], ["C", 0.1663, 0.6667, 0.0117], ["C", 0.334, 0.004, 0.0131], ["C", 0.1643, 0.1666, 0.0122], ["C", 0.3344, 0.5, 0.0148], ["C", 0.4997, 0.8349, 0.0114], ["C", 0.5037, 0.3353, 0.0123], ["C", 0.6688, 0.6681, 0.0127], ["C", 0.8307, 0.0, 0.0111], ["C", 0.6669, 0.1677, 0.0133], ["C", 0.8353, 0.5006, 0.014], ["C", 0.0053, 0.8373, 0.0102], ["C", 0.0022, 0.3343, 0.0131], ["Si", 0.1661, 0.6669, 0.0501], ["Si", 0.3329, 0.0006, 0.0503], ["Si", 0.1656, 0.1659, 0.05], ["Si", 0.3334, 0.4999, 0.0514], ["Si", 0.5005, 0.8338, 0.0498], ["Si", 0.501, 0.3336, 0.0502], ["Si", 0.6673, 0.6673, 0.0501], ["Si", 0.8328, 0.9996, 0.0495], ["Si", 0.6665, 0.1667, 0.0506], ["Si", 0.8335, 0.5001, 0.0507], ["Si", 0.0015, 0.8347, 0.0491], ["Si", 0.0003, 0.3333, 0.0506], ["C", 0.1667, 0.5, 0.0626], ["C", 0.3333, 0.8333, 0.0626], ["C", 0.1667, 1.0, 0.0626], ["C", 0.3333, 0.3333, 0.0626], ["C", 0.5, 0.6667, 0.0626], ["C", 0.5, 0.1667, 0.0626], ["C", 0.6667, 0.5, 0.0626], ["C", 0.8333, 0.8333, 0.0626], ["C", 0.6667, 1.0, 0.0626], ["C", 0.8333, 0.3333, 0.0626], ["C", 0.0, 0.6667, 0.0626], ["C", 0.0, 0.1667, 0.0626], ["Si", 0.1667, 0.5, 0.1003], ["Si", 0.3333, 0.8333, 0.1003], ["Si", 0.1667, 1.0, 0.1003], ["Si", 0.3333, 0.3333, 0.1003], ["Si", 0.5, 0.6667, 0.1003], ["Si", 0.5, 0.1667, 0.1003], ["Si", 0.6667, 0.5, 0.1003], ["Si", 0.8333, 0.8333, 0.1003], ["Si", 0.6667, 1.0, 0.1003], ["Si", 0.8333, 0.3333, 0.1003], ["Si", 0.0, 0.6667, 0.1003], ["Si", 0.0, 0.1667, 0.1003], ["C", 0.1667, 0.6667, 0.1129], ["C", 0.3333, 0.0, 0.1129], ["C", 0.1667, 0.1667, 0.1129], ["C", 0.3333, 0.5, 0.1129], ["C", 0.5, 0.8333, 0.1129], ["C", 0.5, 0.3333, 0.1129], ["C", 0.6667, 0.6667, 0.1129], ["C", 0.8333, 0.0, 0.1129], ["C", 0.6667, 0.1667, 0.1129], ["C", 0.8333, 0.5, 0.1129], ["C", 0.0, 0.8333, 0.1129], ["C", 0.0, 0.3333, 0.1129], ["Si", 0.1667, 0.6667, 0.1505], ["Si", 0.3333, 0.0, 0.1505], ["Si", 0.1667, 0.1667, 0.1505], ["Si", 0.3333, 0.5, 0.1505], ["Si", 0.5, 0.8333, 0.1505], ["Si", 0.5, 0.3333, 0.1505], ["Si", 0.6667, 0.6667, 0.1505], ["Si", 0.8333, 0.0, 0.1505], ["Si", 0.6667, 0.1667, 0.1505], ["Si", 0.8333, 0.5, 0.1505], ["Si", 0.0, 0.8333, 0.1505], ["Si", 0.0, 0.3333, 0.1505], ["C", 1.0, 0.5, 0.1629], ["C", 0.1667, 0.8333, 0.1629], ["C", 0.0, 0.0, 0.1629], ["C", 0.1667, 0.3333, 0.1629], ["C", 0.3333, 0.6667, 0.1629], ["C", 0.3333, 0.1667, 0.1629], ["C", 0.5, 0.5, 0.1629], ["C", 0.6667, 0.8333, 0.1629], ["C", 0.5, 1.0, 0.1629], ["C", 0.6667, 0.3333, 0.1629], ["C", 0.8333, 0.6667, 0.1629], ["C", 0.8333, 0.1667, 0.1629], ["Si", 1.0, 0.5, 0.2007], ["Si", 0.1667, 0.8333, 0.2007], ["Si", 0.0, 0.0, 0.2007], ["Si", 0.1667, 0.3333, 0.2007], ["Si", 0.3333, 0.6667, 0.2007], ["Si", 0.3333, 0.1667, 0.2007], ["Si", 0.5, 0.5, 0.2007], ["Si", 0.6667, 0.8333, 0.2007], ["Si", 0.5, 1.0, 0.2007], ["Si", 0.6667, 0.3333, 0.2007], ["Si", 0.8333, 0.6667, 0.2007], ["Si", 0.8333, 0.1667, 0.2007], ["C", 0.1667, 0.6667, 0.2132], ["C", 0.3333, 0.0, 0.2132], ["C", 0.1667, 0.1667, 0.2132], ["C", 0.3333, 0.5, 0.2132], ["C", 0.5, 0.8333, 0.2132], ["C", 0.5, 0.3333, 0.2132], ["C", 0.6667, 0.6667, 0.2132], ["C", 0.8333, 0.0, 0.2132], ["C", 0.6667, 0.1667, 0.2132], ["C", 0.8333, 0.5, 0.2132], ["C", 0.0, 0.8333, 0.2132], ["C", 0.0, 0.3333, 0.2132], ["H", 0.1667, 0.6667, 0.2345], ["H", 0.3333, 0.0, 0.2345], ["H", 0.1667, 0.1667, 0.2345], ["H", 0.3333, 0.5, 0.2345], ["H", 0.5, 0.8333, 0.2345], ["H", 0.5, 0.3333, 0.2345], ["H", 0.6667, 0.6667, 0.2345], ["H", 0.8333, 0.0, 0.2345], ["H", 0.6667, 0.1667, 0.2345], ["H", 0.8333, 0.5, 0.2345], ["H", 0.0, 0.8333, 0.2345], ["H", 0.0, 0.3333, 0.2345], ["O", 0.5457, 0.1981, 0.66], ["O", 0.1619, 0.2597, 0.7991], ["P", 0.3367, 0.416, 0.7099], ["P", 0.1721, 0.8924, 0.61], ["O", 0.0859, 0.1299, 0.9216], ["O", 0.0695, 0.7434, 0.6212], ["O", 0.4219, 0.4792, 0.8839], ["O", 0.6028, 0.538, 0.9208], ["Zn", 0.1942, 0.7133, 0.7018], ["P", 0.4993, 0.5748, 0.9075], ["O", 0.4812, 0.7958, 0.6333], ["O", 0.8282, 0.3715, 0.7427], ["O", 0.5516, 0.7327, 0.9048], ["O", 0.2541, 0.2998, 0.7301], ["O", 0.2949, 0.0789, 0.7219], ["Zn", 0.2221, 0.7371, 0.7752], ["O", 0.8355, 0.2028, 0.9685], ["O", 0.6872, 0.8302, 0.5773], ["Zn", 0.0817, 0.9744, 0.7217], ["O", 0.471, 0.499, 0.9693], ["P", 0.3644, 0.9301, 0.9475], ["O", 0.3076, 0.5123, 0.8229], ["P", 0.7288, 0.876, 0.727], ["O", 0.372, 0.894, 0.7163], ["O", 0.9177, 0.859, 0.9244], ["O", 0.8442, 0.1965, 0.5792], ["Zn", 0.6217, 0.6235, 0.6818], ["O", 0.9657, 0.3617, 0.6189], ["O", 0.3361, 0.0165, 0.9273], ["O", 0.8376, 0.7047, 0.5762], ["O", 0.3798, 0.5742, 0.7211], ["O", 0.3502, 0.7303, 0.677], ["O", 0.0333, 0.5799, 0.7673], ["Zn", 0.5249, 0.8942, 0.6921], ["O", 0.8838, 0.0939, 0.6201], ["Zn", 0.2183, 0.353, 0.7648], ["O", 0.3228, 0.162, 0.577], ["Zn", 0.9524, 0.9886, 0.6424], ["P", 0.453, 0.6427, 0.7507], ["O", 0.3455, 0.5045, 0.9281], ["P", 0.3357, 0.4991, 0.9583], ["O", 0.883, 0.9115, 0.7314], ["Zn", 0.4351, 0.2181, 0.6933], ["O", 0.6579, 0.8081, 0.9661], ["O", 0.1638, 0.8615, 0.5786], ["O", 0.2296, 0.5702, 0.6382], ["P", 0.9517, 0.7229, 0.6815], ["O", 0.3261, 0.6642, 0.5796], ["P", 0.6729, 0.2066, 0.6759], ["O", 0.2306, 0.7086, 0.8135], ["O", 0.0661, 0.425, 0.8199], ["O", 0.9334, 0.8293, 0.6653], ["P", 0.2028, 0.5812, 0.8296], ["O", 0.4911, 0.0879, 0.7523], ["O", 0.6317, 0.2413, 0.7047], ["P", 0.3515, 0.9896, 0.7378], ["P", 0.8362, 0.339, 0.9548], ["P", 0.9975, 0.4619, 0.7471], ["O", 0.1476, 0.282, 0.8495], ["P", 0.1655, 0.3477, 0.8223], ["O", 0.7019, 0.182, 0.6202], ["Zn", 0.2438, 0.2222, 0.6048], ["O", 0.6981, 0.9961, 0.7334], ["O", 0.1958, 0.3627, 0.968], ["O", 0.4747, 0.306, 0.6155], ["O", 0.975, 0.4726, 0.9683], ["O", 0.6998, 0.3367, 0.9683], ["P", 0.3826, 0.6683, 0.651], ["Zn", 0.7613, 0.6907, 0.9396], ["Zn", 0.6832, 0.1681, 0.739], ["O", 0.7221, 0.5162, 0.6152], ["O", 0.5331, 0.4957, 0.5796], ["Zn", 0.5024, 0.135, 0.6212], ["O", 0.4656, 0.5909, 0.6586], ["Zn", 0.8296, 0.4506, 0.7058], ["O", 0.2265, 0.8952, 0.7565], ["O", 0.4921, 0.0235, 0.9682], ["O", 0.6756, 0.0666, 0.6767], ["Zn", 0.1656, 0.4892, 0.6002], ["O", 0.8181, 0.0291, 0.9292], ["O", 0.0086, 0.5247, 0.5784], ["O", 0.5144, 0.0059, 0.5784], ["O", 0.3916, 0.7354, 0.7588], ["O", 0.8253, 0.3412, 0.6718], ["O", 0.4811, 0.4285, 0.7017], ["O", 0.6539, 0.3443, 0.5779], ["O", 0.8196, 0.8195, 0.6182], ["Zn", 0.4316, 0.8422, 0.6007], ["O", 0.8392, 0.3416, 0.926], ["Zn", 0.2426, 0.1215, 0.9357], ["O", 0.3361, 0.1854, 0.9683], ["P", 0.8256, 0.8364, 0.5893], ["O", 0.2234, 0.8453, 0.9663], ["O", 0.0246, 0.1449, 0.6704], ["Zn", 0.9144, 0.5893, 0.6025], ["O", 0.7953, 0.6045, 0.6917], ["O", 0.1739, 0.3348, 0.58], ["O", 0.6638, 0.8124, 0.6992], ["O", 0.4136, 0.8361, 0.9344], ["O", 0.9597, 0.9727, 0.577], ["P", 0.8451, 0.2033, 0.611], ["P", 0.5942, 0.4166, 0.5981], ["O", 0.1306, 0.0054, 0.618], ["Zn", 0.6164, 0.8833, 0.9331], ["O", 0.048, 0.5286, 0.7183], ["P", 0.9452, 0.0064, 0.9335], ["O", 0.0227, 0.6379, 0.67], ["O", 0.2349, 0.3879, 0.6853], ["O", 0.834, 0.644, 0.9687], ["O", 0.6236, 0.7367, 0.7463], ["O", 0.2007, 0.5933, 0.8595], ["O", 0.3282, 0.6309, 0.9691], ["O", 0.9901, 0.0159, 0.9654], ["O", 0.2719, 0.1758, 0.672], ["O", 0.0497, 0.3585, 0.7544], ["P", 0.1836, 0.2455, 0.6645], ["O", 0.2121, 0.3067, 0.6366], ["Zn", 0.0124, 0.4727, 0.6515], ["Zn", 0.2416, 0.4474, 0.8736], ["O", 0.4211, 0.5158, 0.7679], ["O", 0.0542, 0.797, 0.7057], ["O", 0.3281, 0.9436, 0.619]]}, "structure_after_r2scan": {"lattice_angstrom": [[9.228, 5.328, 0.0], [-9.228, 5.328, 0.0], [0.0, 0.0, 50.191]], "sites_fractional": [["Si", 0.0004, 0.5032, 0.5463], ["Si", 0.1691, 0.8375, 0.546], ["Si", 0.9945, 0.9966, 0.5442], ["Si", 0.1668, 0.3301, 0.5479], ["Si", 0.3308, 0.664, 0.5471], ["Si", 0.3277, 0.1617, 0.5462], ["Si", 0.5022, 0.495, 0.5463], ["Si", 0.6647, 0.8319, 0.5436], ["Si", 0.5001, 0.9987, 0.547], ["Si", 0.6615, 0.3307, 0.545], ["Si", 0.8337, 0.6696, 0.5429], ["Si", 0.8343, 0.1687, 0.5467], ["C", 0.167, 0.6688, 0.5338], ["C", 0.3346, 0.9996, 0.5333], ["C", 0.1616, 0.1638, 0.5337], ["C", 0.3348, 0.4977, 0.5351], ["C", 0.4978, 0.8305, 0.5339], ["C", 0.4965, 0.3298, 0.5329], ["C", 0.6641, 0.6642, 0.5325], ["C", 0.8305, 0.0011, 0.5328], ["C", 0.6674, 0.1672, 0.5342], ["C", 0.831, 0.4997, 0.5339], ["C", 0.0018, 0.8342, 0.5324], ["C", 0.0014, 0.3351, 0.5345], ["Si", 0.1672, 0.6674, 0.4962], ["Si", 0.3337, 0.9997, 0.4961], ["Si", 0.1654, 0.1662, 0.496], ["Si", 0.3337, 0.4994, 0.4966], ["Si", 0.499, 0.8326, 0.496], ["Si", 0.4989, 0.3324, 0.4957], ["Si", 0.6652, 0.6654, 0.4952], ["Si", 0.833, 0.001, 0.4954], ["Si", 0.6667, 0.1666, 0.4962], ["Si", 0.833, 0.4997, 0.4958], ["Si", 0.0012, 0.8339, 0.4952], ["Si", 0.0006, 0.3336, 0.4965], ["C", 0.1667, 0.5, 0.4834], ["C", 0.3333, 0.8333, 0.4834], ["C", 0.1667, 1.0, 0.4834], ["C", 0.3333, 0.3333, 0.4834], ["C", 0.5, 0.6667, 0.4834], ["C", 0.5, 0.1667, 0.4834], ["C", 0.6667, 0.5, 0.4834], ["C", 0.8333, 0.8333, 0.4834], ["C", 0.6667, 1.0, 0.4834], ["C", 0.8333, 0.3333, 0.4834], ["C", 0.0, 0.6667, 0.4834], ["C", 0.0, 0.1667, 0.4834], ["Si", 0.1667, 0.5, 0.4457], ["Si", 0.3333, 0.8333, 0.4457], ["Si", 0.1667, 1.0, 0.4457], ["Si", 0.3333, 0.3333, 0.4457], ["Si", 0.5, 0.6667, 0.4457], ["Si", 0.5, 0.1667, 0.4457], ["Si", 0.6667, 0.5, 0.4457], ["Si", 0.8333, 0.8333, 0.4457], ["Si", 0.6667, 1.0, 0.4457], ["Si", 0.8333, 0.3333, 0.4457], ["Si", 0.0, 0.6667, 0.4457], ["Si", 0.0, 0.1667, 0.4457], ["C", 0.1667, 0.6667, 0.4331], ["C", 0.3333, 0.0, 0.4331], ["C", 0.1667, 0.1667, 0.4331], ["C", 0.3333, 0.5, 0.4331], ["C", 0.5, 0.8333, 0.4331], ["C", 0.5, 0.3333, 0.4331], ["C", 0.6667, 0.6667, 0.4331], ["C", 0.8333, 0.0, 0.4331], ["C", 0.6667, 0.1667, 0.4331], ["C", 0.8333, 0.5, 0.4331], ["C", 0.0, 0.8333, 0.4331], ["C", 0.0, 0.3333, 0.4331], ["Si", 0.1667, 0.6667, 0.3955], ["Si", 0.3333, 0.0, 0.3955], ["Si", 0.1667, 0.1667, 0.3955], ["Si", 0.3333, 0.5, 0.3955], ["Si", 0.5, 0.8333, 0.3955], ["Si", 0.5, 0.3333, 0.3955], ["Si", 0.6667, 0.6667, 0.3955], ["Si", 0.8333, 0.0, 0.3955], ["Si", 0.6667, 0.1667, 0.3955], ["Si", 0.8333, 0.5, 0.3955], ["Si", 0.0, 0.8333, 0.3955], ["Si", 0.0, 0.3333, 0.3955], ["C", 1.0, 0.5, 0.3831], ["C", 0.1667, 0.8333, 0.3831], ["C", 0.0, 0.0, 0.3831], ["C", 0.1667, 0.3333, 0.3831], ["C", 0.3333, 0.6667, 0.3831], ["C", 0.3333, 0.1667, 0.3831], ["C", 0.5, 0.5, 0.3831], ["C", 0.6667, 0.8333, 0.3831], ["C", 0.5, 1.0, 0.3831], ["C", 0.6667, 0.3333, 0.3831], ["C", 0.8333, 0.6667, 0.3831], ["C", 0.8333, 0.1667, 0.3831], ["Si", 1.0, 0.5, 0.3453], ["Si", 0.1667, 0.8333, 0.3453], ["Si", 0.0, 0.0, 0.3453], ["Si", 0.1667, 0.3333, 0.3453], ["Si", 0.3333, 0.6667, 0.3453], ["Si", 0.3333, 0.1667, 0.3453], ["Si", 0.5, 0.5, 0.3453], ["Si", 0.6667, 0.8333, 0.3453], ["Si", 0.5, 1.0, 0.3453], ["Si", 0.6667, 0.3333, 0.3453], ["Si", 0.8333, 0.6667, 0.3453], ["Si", 0.8333, 0.1667, 0.3453], ["C", 0.1667, 0.6667, 0.3328], ["C", 0.3333, 0.0, 0.3328], ["C", 0.1667, 0.1667, 0.3328], ["C", 0.3333, 0.5, 0.3328], ["C", 0.5, 0.8333, 0.3328], ["C", 0.5, 0.3333, 0.3328], ["C", 0.6667, 0.6667, 0.3328], ["C", 0.8333, 0.0, 0.3328], ["C", 0.6667, 0.1667, 0.3328], ["C", 0.8333, 0.5, 0.3328], ["C", 0.0, 0.8333, 0.3328], ["C", 0.0, 0.3333, 0.3328], ["H", 0.1667, 0.6667, 0.3115], ["H", 0.3333, 0.0, 0.3115], ["H", 0.1667, 0.1667, 0.3115], ["H", 0.3333, 0.5, 0.3115], ["H", 0.5, 0.8333, 0.3115], ["H", 0.5, 0.3333, 0.3115], ["H", 0.6667, 0.6667, 0.3115], ["H", 0.8333, 0.0, 0.3115], ["H", 0.6667, 0.1667, 0.3115], ["H", 0.8333, 0.5, 0.3115], ["H", 0.0, 0.8333, 0.3115], ["H", 0.0, 0.3333, 0.3115], ["Si", 0.9962, 0.4974, 0.0009], ["Si", 0.1766, 0.8373, 0.9986], ["Si", 0.9966, 0.0012, 0.9978], ["Si", 0.1683, 0.334, 0.0019], ["Si", 0.333, 0.6633, 0.0019], ["Si", 0.3331, 0.1696, 0.9994], ["Si", 0.5016, 0.5012, 0.0024], ["Si", 0.6645, 0.8292, 0.9977], ["Si", 0.4991, 0.0043, 0.0008], ["Si", 0.6712, 0.3353, 0.0008], ["Si", 0.834, 0.6636, 0.9993], ["Si", 0.8328, 0.1692, 0.0007], ["C", 0.1658, 0.6656, 0.0115], ["C", 0.3337, 0.0029, 0.013], ["C", 0.1637, 0.1654, 0.0121], ["C", 0.3339, 0.4992, 0.0147], ["C", 0.499, 0.8341, 0.0115], ["C", 0.5029, 0.3345, 0.0122], ["C", 0.6684, 0.6676, 0.0126], ["C", 0.8308, 0.9995, 0.0111], ["C", 0.6663, 0.1666, 0.0132], ["C", 0.8345, 0.5001, 0.0138], ["C", 0.0045, 0.8361, 0.01], ["C", 0.0017, 0.3336, 0.013], ["Si", 0.1659, 0.6666, 0.05], ["Si", 0.3328, 0.0004, 0.0501], ["Si", 0.1654, 0.1657, 0.0499], ["Si", 0.3333, 0.4997, 0.0513], ["Si", 0.5002, 0.8336, 0.0498], ["Si", 0.5011, 0.3334, 0.0501], ["Si", 0.6673, 0.667, 0.05], ["Si", 0.8327, 0.9996, 0.0494], ["Si", 0.6663, 0.1664, 0.0504], ["Si", 0.8333, 0.5, 0.0505], ["Si", 0.0015, 0.8344, 0.049], ["Si", 0.0002, 0.333, 0.0505], ["C", 0.1667, 0.5, 0.0626], ["C", 0.3333, 0.8333, 0.0626], ["C", 0.1667, 1.0, 0.0626], ["C", 0.3333, 0.3333, 0.0626], ["C", 0.5, 0.6667, 0.0626], ["C", 0.5, 0.1667, 0.0626], ["C", 0.6667, 0.5, 0.0626], ["C", 0.8333, 0.8333, 0.0626], ["C", 0.6667, 1.0, 0.0626], ["C", 0.8333, 0.3333, 0.0626], ["C", 0.0, 0.6667, 0.0626], ["C", 0.0, 0.1667, 0.0626], ["Si", 0.1667, 0.5, 0.1003], ["Si", 0.3333, 0.8333, 0.1003], ["Si", 0.1667, 1.0, 0.1003], ["Si", 0.3333, 0.3333, 0.1003], ["Si", 0.5, 0.6667, 0.1003], ["Si", 0.5, 0.1667, 0.1003], ["Si", 0.6667, 0.5, 0.1003], ["Si", 0.8333, 0.8333, 0.1003], ["Si", 0.6667, 1.0, 0.1003], ["Si", 0.8333, 0.3333, 0.1003], ["Si", 0.0, 0.6667, 0.1003], ["Si", 0.0, 0.1667, 0.1003], ["C", 0.1667, 0.6667, 0.1129], ["C", 0.3333, 0.0, 0.1129], ["C", 0.1667, 0.1667, 0.1129], ["C", 0.3333, 0.5, 0.1129], ["C", 0.5, 0.8333, 0.1129], ["C", 0.5, 0.3333, 0.1129], ["C", 0.6667, 0.6667, 0.1129], ["C", 0.8333, 0.0, 0.1129], ["C", 0.6667, 0.1667, 0.1129], ["C", 0.8333, 0.5, 0.1129], ["C", 0.0, 0.8333, 0.1129], ["C", 0.0, 0.3333, 0.1129], ["Si", 0.1667, 0.6667, 0.1505], ["Si", 0.3333, 0.0, 0.1505], ["Si", 0.1667, 0.1667, 0.1505], ["Si", 0.3333, 0.5, 0.1505], ["Si", 0.5, 0.8333, 0.1505], ["Si", 0.5, 0.3333, 0.1505], ["Si", 0.6667, 0.6667, 0.1505], ["Si", 0.8333, 0.0, 0.1505], ["Si", 0.6667, 0.1667, 0.1505], ["Si", 0.8333, 0.5, 0.1505], ["Si", 0.0, 0.8333, 0.1505], ["Si", 0.0, 0.3333, 0.1505], ["C", 1.0, 0.5, 0.1629], ["C", 0.1667, 0.8333, 0.1629], ["C", 0.0, 0.0, 0.1629], ["C", 0.1667, 0.3333, 0.1629], ["C", 0.3333, 0.6667, 0.1629], ["C", 0.3333, 0.1667, 0.1629], ["C", 0.5, 0.5, 0.1629], ["C", 0.6667, 0.8333, 0.1629], ["C", 0.5, 1.0, 0.1629], ["C", 0.6667, 0.3333, 0.1629], ["C", 0.8333, 0.6667, 0.1629], ["C", 0.8333, 0.1667, 0.1629], ["Si", 1.0, 0.5, 0.2007], ["Si", 0.1667, 0.8333, 0.2007], ["Si", 0.0, 0.0, 0.2007], ["Si", 0.1667, 0.3333, 0.2007], ["Si", 0.3333, 0.6667, 0.2007], ["Si", 0.3333, 0.1667, 0.2007], ["Si", 0.5, 0.5, 0.2007], ["Si", 0.6667, 0.8333, 0.2007], ["Si", 0.5, 1.0, 0.2007], ["Si", 0.6667, 0.3333, 0.2007], ["Si", 0.8333, 0.6667, 0.2007], ["Si", 0.8333, 0.1667, 0.2007], ["C", 0.1667, 0.6667, 0.2132], ["C", 0.3333, 0.0, 0.2132], ["C", 0.1667, 0.1667, 0.2132], ["C", 0.3333, 0.5, 0.2132], ["C", 0.5, 0.8333, 0.2132], ["C", 0.5, 0.3333, 0.2132], ["C", 0.6667, 0.6667, 0.2132], ["C", 0.8333, 0.0, 0.2132], ["C", 0.6667, 0.1667, 0.2132], ["C", 0.8333, 0.5, 0.2132], ["C", 0.0, 0.8333, 0.2132], ["C", 0.0, 0.3333, 0.2132], ["H", 0.1667, 0.6667, 0.2345], ["H", 0.3333, 0.0, 0.2345], ["H", 0.1667, 0.1667, 0.2345], ["H", 0.3333, 0.5, 0.2345], ["H", 0.5, 0.8333, 0.2345], ["H", 0.5, 0.3333, 0.2345], ["H", 0.6667, 0.6667, 0.2345], ["H", 0.8333, 0.0, 0.2345], ["H", 0.6667, 0.1667, 0.2345], ["H", 0.8333, 0.5, 0.2345], ["H", 0.0, 0.8333, 0.2345], ["H", 0.0, 0.3333, 0.2345], ["O", 0.561, 0.1736, 0.6595], ["O", 0.1442, 0.2198, 0.8017], ["P", 0.3394, 0.3691, 0.7135], ["P", 0.1733, 0.8762, 0.6101], ["O", 0.0862, 0.1267, 0.9214], ["O", 0.0746, 0.7261, 0.6212], ["O", 0.4169, 0.4709, 0.8838], ["O", 0.6011, 0.5301, 0.9201], ["Zn", 0.1793, 0.6718, 0.701], ["P", 0.4968, 0.5674, 0.9072], ["O", 0.465, 0.7513, 0.6327], ["O", 0.8265, 0.3167, 0.7432], ["O", 0.5514, 0.7257, 0.9045], ["O", 0.269, 0.2541, 0.7342], ["O", 0.278, 0.0246, 0.7186], ["Zn", 0.2142, 0.6937, 0.7758], ["O", 0.8346, 0.2008, 0.9683], ["O", 0.6844, 0.8239, 0.577], ["Zn", 0.0621, 0.9477, 0.7097], ["O", 0.4711, 0.4985, 0.9693], ["P", 0.365, 0.9275, 0.9473], ["O", 0.291, 0.4735, 0.8245], ["P", 0.7141, 0.8245, 0.7264], ["O", 0.3577, 0.8428, 0.7157], ["O", 0.9198, 0.8564, 0.9242], ["O", 0.8425, 0.1672, 0.5793], ["Zn", 0.6107, 0.5756, 0.6806], ["O", 0.9467, 0.3398, 0.6175], ["O", 0.3372, 0.0151, 0.9273], ["O", 0.834, 0.6962, 0.5762], ["O", 0.3712, 0.5243, 0.7235], ["O", 0.3345, 0.6792, 0.6766], ["O", 0.0332, 0.523, 0.7682], ["Zn", 0.5094, 0.8434, 0.6921], ["O", 0.8986, 0.0846, 0.6224], ["Zn", 0.2149, 0.3061, 0.7677], ["O", 0.3144, 0.1544, 0.5774], ["Zn", 0.9501, 0.9515, 0.6426], ["P", 0.4468, 0.599, 0.7527], ["O", 0.3449, 0.4998, 0.9281], ["P", 0.3351, 0.4971, 0.9584], ["O", 0.8693, 0.8622, 0.7284], ["Zn", 0.4409, 0.1759, 0.6956], ["O", 0.6561, 0.8091, 0.9662], ["O", 0.164, 0.8517, 0.5788], ["O", 0.2171, 0.5233, 0.6374], ["P", 0.9307, 0.6682, 0.6791], ["O", 0.3227, 0.6582, 0.5795], ["P", 0.6741, 0.1594, 0.6758], ["O", 0.2142, 0.6677, 0.8144], ["O", 0.0495, 0.3848, 0.8222], ["O", 0.8935, 0.7627, 0.6627], ["P", 0.1864, 0.5429, 0.8313], ["O", 0.475, 0.0464, 0.7499], ["O", 0.6313, 0.192, 0.7048], ["P", 0.3338, 0.941, 0.7363], ["P", 0.8352, 0.3371, 0.9548], ["P", 0.9959, 0.4125, 0.7464], ["O", 0.1349, 0.2458, 0.8521], ["P", 0.1498, 0.3092, 0.8248], ["O", 0.6906, 0.1323, 0.6197], ["Zn", 0.2289, 0.2063, 0.6055], ["O", 0.6818, 0.9437, 0.733], ["O", 0.1953, 0.3606, 0.968], ["O", 0.4717, 0.2938, 0.6158], ["O", 0.9737, 0.4707, 0.9682], ["O", 0.6988, 0.3348, 0.9682], ["P", 0.3695, 0.6226, 0.6503], ["Zn", 0.7647, 0.6821, 0.9378], ["Zn", 0.6714, 0.1162, 0.74], ["O", 0.7171, 0.5063, 0.6155], ["O", 0.5295, 0.4865, 0.5799], ["Zn", 0.5046, 0.1252, 0.6209], ["O", 0.4515, 0.5435, 0.6576], ["Zn", 0.8207, 0.4016, 0.7067], ["O", 0.2151, 0.846, 0.7558], ["O", 0.492, 0.0202, 0.9681], ["O", 0.6609, 0.0119, 0.6757], ["Zn", 0.1555, 0.4834, 0.5984], ["O", 0.8177, 0.024, 0.9285], ["O", 0.0033, 0.5158, 0.5784], ["O", 0.5075, 0.9936, 0.5786], ["O", 0.3878, 0.6948, 0.7599], ["O", 0.8334, 0.2843, 0.6739], ["O", 0.4836, 0.3884, 0.7036], ["O", 0.65, 0.3344, 0.5782], ["O", 0.8095, 0.8065, 0.6177], ["Zn", 0.437, 0.832, 0.6017], ["O", 0.8373, 0.3394, 0.926], ["Zn", 0.2424, 0.1183, 0.9359], ["O", 0.3352, 0.1833, 0.9682], ["P", 0.8215, 0.8271, 0.5888], ["O", 0.2242, 0.8432, 0.9661], ["O", 0.0518, 0.0656, 0.6781], ["Zn", 0.9095, 0.5751, 0.604], ["O", 0.7811, 0.5491, 0.6916], ["O", 0.1713, 0.3271, 0.5805], ["O", 0.6409, 0.7564, 0.6993], ["O", 0.4133, 0.8337, 0.9338], ["O", 0.9567, 0.9639, 0.5772], ["P", 0.8416, 0.1759, 0.6109], ["P", 0.5894, 0.4066, 0.5983], ["O", 0.1257, 0.9842, 0.6186], ["Zn", 0.6152, 0.8777, 0.9328], ["O", 0.0362, 0.4887, 0.718], ["P", 0.9453, 0.003, 0.9334], ["O", 0.001, 0.585, 0.6671], ["O", 0.2304, 0.3296, 0.6892], ["O", 0.8312, 0.6425, 0.9683], ["O", 0.6163, 0.6895, 0.747], ["O", 0.1849, 0.557, 0.861], ["O", 0.327, 0.6288, 0.9689], ["O", 0.9888, 0.0137, 0.9652], ["O", 0.3141, 0.1644, 0.6679], ["O", 0.0598, 0.3154, 0.7502], ["P", 0.1942, 0.1983, 0.6675], ["O", 0.1729, 0.249, 0.6409], ["Zn", 0.0083, 0.4204, 0.6523], ["Zn", 0.2248, 0.4107, 0.8763], ["O", 0.4156, 0.4757, 0.7708], ["O", 0.0428, 0.7582, 0.7011], ["O", 0.3292, 0.9311, 0.6195]]}, "definitions": "The barrier for holes is the channel's valence edge less the insulator's, and that for electrons is the insulator's conduction edge less the channel's. By our own rule, the glass's valence edge passes over one filled level for every 20 anions, which in oxides usually puts it 0.2 to 0.7 eV under the highest, and with nitrogen can put it further. Its conduction edge passes over up to as many empty levels that are spread over fewer than ten atoms.", "run_times": ["r²SCAN and HSE06 on the channel's crystal (8 atoms): 8 s on 16 vCPUs (Intel Xeon).", "melt, quench and vibrations of the glass with PET-MAD, 6 runs (121 atoms): 2,062 to 3,114 s each on 4 vCPUs (AMD EPYC).", "r²SCAN relaxation of the glass in the DFT code, 6 runs (121 atoms): 176 to 872 s each on 16 vCPUs (AMD EPYC, Intel Xeon).", "levels of the glass in the DFT code, once with HSE06 and twice with dielectric-dependent PBE0, 6 runs (121 atoms): 403 to 931 s each on 16 vCPUs (AMD EPYC, Intel Xeon).", "melt and quench of the insulator on the channel with PET-MAD, 10 runs (290 atoms): 1,083 to 2,043 s each on 16 vCPUs (AMD EPYC, Intel Xeon).", "r²SCAN relaxation of the stack in the DFT code, 10 runs (386 atoms): 323 to 937 s each on 16 vCPUs (Intel Xeon)."]}